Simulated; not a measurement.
{"series": "Sb_Se in monolayer WSe₂", "what_changes": "the biaxial strain", "about": "These values are gathered from the members' own records, and the series may have further members that aren't given here. A pair of members is compared in the methods that have both. The methods disagree on it if two put it in opposite orders, each by more than any stated margin, and it's otherwise too close to tell if one is within that margin. Signs are counted likewise. A percentage is null where the mean size is within the margin. Agreement between methods doesn't show that they're right.", "quantities": [{"quantity": "the neutral defect's formation energy, with every element from its own phase, in eV", "methods_and_checks": ["Plane-wave DFT, of single defects or pairs in free-standing monolayers, in cells of 72 to 252 sites at Γ, with no spin–orbit coupling. Each charge's lowest shape and spin was searched for, and charged cells are corrected to a lone defect. HSE06, r²SCAN+rVV10 and rev-vdW-DF2 are relaxed on their own lattices. The screened hybrid, whose exact exchange follows the sheet's screening, is a single point on HSE06's structure. X_Y is X on a site of Y, v a vacancy, ad an adatom and i an interstitial. The levels missed their lab check, by about 15% of the gap against 12 that were measured on substrates, and ordered those no better than chance. HSE06's type of doping was right in 24 of 26 cases. No formation energy was checked against a measurement."], "members": [{"member": "-2%", "HSE06": 2.43, "r²SCAN+rVV10": 2.39, "rev-vdW-DF2": 2.21}, {"member": "0%", "HSE06": 2.42, "r²SCAN+rVV10": 2.37, "rev-vdW-DF2": 2.19}, {"member": "+2%", "HSE06": 2.39, "r²SCAN+rVV10": 2.33, "rev-vdW-DF2": 2.15}, {"member": "+4%", "note": "In r²SCAN+rVV10 and rev-vdW-DF2 a carrier spreads over the cell, unlike in HSE06.", "HSE06": 2.32, "r²SCAN+rVV10": 2.2, "rev-vdW-DF2": 2.09}], "agreement": {"margin": 0.1, "all methods": {"on_each_member's_sign": {"agree": 4, "disagree": 0}, "on_each_pair's_order": {"agree": 1, "disagree": 0, "too_close_to_tell": 5}}, "r²SCAN+rVV10 against HSE06": {"on_each_member's_sign": {"agree": 4, "disagree": 0}, "on_each_pair's_order": {"agree": 1, "disagree": 0, "too_close_to_tell": 5}, "mean_difference": -0.0675, "mean_absolute_difference_as_percent_of_the_mean_size": 2.8, "mean_absolute_difference_in_changes_between_members_as_percent_of_their_mean_size": null}, "rev-vdW-DF2 against HSE06": {"on_each_member's_sign": {"agree": 4, "disagree": 0}, "on_each_pair's_order": {"agree": 1, "disagree": 0, "too_close_to_tell": 5}, "mean_difference": -0.23, "mean_absolute_difference_as_percent_of_the_mean_size": 9.6, "mean_absolute_difference_in_changes_between_members_as_percent_of_their_mean_size": null}}}, {"quantity": "the (+1/0) level, in eV above the middle of each method's own gap", "methods_and_checks": ["Plane-wave DFT, of single defects or pairs in free-standing monolayers, in cells of 72 to 252 sites at Γ, with no spin–orbit coupling. Each charge's lowest shape and spin was searched for, and charged cells are corrected to a lone defect. HSE06, r²SCAN+rVV10 and rev-vdW-DF2 are relaxed on their own lattices. The screened hybrid, whose exact exchange follows the sheet's screening, is a single point on HSE06's structure. X_Y is X on a site of Y, v a vacancy, ad an adatom and i an interstitial. The levels missed their lab check, by about 15% of the gap against 12 that were measured on substrates, and ordered those no better than chance. HSE06's type of doping was right in 24 of 26 cases. No formation energy was checked against a measurement."], "members": [{"member": "-2%", "note": "HSE06's gap is 2.15 eV.", "HSE06": -1.19, "screened hybrid": -1.16, "r²SCAN+rVV10": -1.1, "rev-vdW-DF2": -1.01}, {"member": "0%", "note": "HSE06's gap is 2.08 eV.", "HSE06": -1.21, "screened hybrid": -1.17, "r²SCAN+rVV10": -1.08, "rev-vdW-DF2": -1.05}, {"member": "+2%", "note": "HSE06's gap is 1.79 eV. The defect overlaps its images, so this value depends on the cell's size. In r²SCAN+rVV10 it moves by -0.16 eV from Γ to the zone's boundary. At the charge +1, r²SCAN+rVV10 has another shape or spin than HSE06, and rev-vdW-DF2 starts from that.", "HSE06": -1.09, "screened hybrid": -1.04, "r²SCAN+rVV10": -0.96, "rev-vdW-DF2": -0.92}, {"member": "+4%", "note": "No such level was found in or near the gap."}], "agreement": {"margin": 0.1, "all methods": {"on_each_member's_sign": {"agree": 3, "disagree": 0}, "on_each_pair's_order": {"agree": 1, "disagree": 0, "too_close_to_tell": 2}}, "screened hybrid against HSE06": {"on_each_member's_sign": {"agree": 3, "disagree": 0}, "on_each_pair's_order": {"agree": 1, "disagree": 0, "too_close_to_tell": 2}, "mean_difference": 0.04, "mean_absolute_difference_as_percent_of_the_mean_size": 3.4, "mean_absolute_difference_in_changes_between_members_as_percent_of_their_mean_size": null}, "r²SCAN+rVV10 against HSE06": {"on_each_member's_sign": {"agree": 3, "disagree": 0}, "on_each_pair's_order": {"agree": 1, "disagree": 0, "too_close_to_tell": 2}, "mean_difference": 0.117, "mean_absolute_difference_as_percent_of_the_mean_size": 10.0, "mean_absolute_difference_in_changes_between_members_as_percent_of_their_mean_size": null}, "rev-vdW-DF2 against HSE06": {"on_each_member's_sign": {"agree": 3, "disagree": 0}, "on_each_pair's_order": {"agree": 1, "disagree": 0, "too_close_to_tell": 2}, "mean_difference": 0.17, "mean_absolute_difference_as_percent_of_the_mean_size": 14.6, "mean_absolute_difference_in_changes_between_members_as_percent_of_their_mean_size": null}}}, {"quantity": "the (0/-1) level, in eV above the middle of each method's own gap", "methods_and_checks": ["Plane-wave DFT, of single defects or pairs in free-standing monolayers, in cells of 72 to 252 sites at Γ, with no spin–orbit coupling. Each charge's lowest shape and spin was searched for, and charged cells are corrected to a lone defect. HSE06, r²SCAN+rVV10 and rev-vdW-DF2 are relaxed on their own lattices. The screened hybrid, whose exact exchange follows the sheet's screening, is a single point on HSE06's structure. X_Y is X on a site of Y, v a vacancy, ad an adatom and i an interstitial. The levels missed their lab check, by about 15% of the gap against 12 that were measured on substrates, and ordered those no better than chance. HSE06's type of doping was right in 24 of 26 cases. No formation energy was checked against a measurement."], "members": [{"member": "-2%", "note": "HSE06's gap is 2.15 eV.", "HSE06": -0.31, "screened hybrid": -0.27, "r²SCAN+rVV10": -0.26, "rev-vdW-DF2": -0.18}, {"member": "0%", "note": "HSE06's gap is 2.08 eV.", "HSE06": -0.38, "screened hybrid": -0.33, "r²SCAN+rVV10": -0.31, "rev-vdW-DF2": -0.28}, {"member": "+2%", "note": "HSE06's gap is 1.79 eV. In r²SCAN+rVV10 with spin–orbit coupling a carrier spreads over the cell, unlike in HSE06.", "HSE06": -0.31, "screened hybrid": -0.26, "r²SCAN+rVV10": -0.23, "rev-vdW-DF2": -0.2}, {"member": "+4%", "note": "HSE06's gap is 1.49 eV. In r²SCAN+rVV10, rev-vdW-DF2 and r²SCAN+rVV10 with spin–orbit coupling a carrier spreads over the cell, unlike in HSE06.", "HSE06": -0.26, "screened hybrid": -0.23, "r²SCAN+rVV10": -0.17, "rev-vdW-DF2": -0.17}], "agreement": {"margin": 0.1, "all methods": {"on_each_member's_sign": {"agree": 4, "disagree": 0}, "on_each_pair's_order": {"agree": 0, "disagree": 0, "too_close_to_tell": 6}}, "screened hybrid against HSE06": {"on_each_member's_sign": {"agree": 4, "disagree": 0}, "on_each_pair's_order": {"agree": 0, "disagree": 0, "too_close_to_tell": 6}, "mean_difference": 0.0425, "mean_absolute_difference_as_percent_of_the_mean_size": 13.5, "mean_absolute_difference_in_changes_between_members_as_percent_of_their_mean_size": null}, "r²SCAN+rVV10 against HSE06": {"on_each_member's_sign": {"agree": 4, "disagree": 0}, "on_each_pair's_order": {"agree": 1, "disagree": 0, "too_close_to_tell": 5}, "mean_difference": 0.0725, "mean_absolute_difference_as_percent_of_the_mean_size": 23.0, "mean_absolute_difference_in_changes_between_members_as_percent_of_their_mean_size": null}, "rev-vdW-DF2 against HSE06": {"on_each_member's_sign": {"agree": 4, "disagree": 0}, "on_each_pair's_order": {"agree": 1, "disagree": 0, "too_close_to_tell": 5}, "mean_difference": 0.107, "mean_absolute_difference_as_percent_of_the_mean_size": 34.1, "mean_absolute_difference_in_changes_between_members_as_percent_of_their_mean_size": null}}}]}